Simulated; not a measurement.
{"formula": "IrBr3", "space_group": "C2/m", "property": "relaxed structure and formation energy", "method": {"name": "r²SCAN+rVV10", "program": "dft", "known_error": "On layered crystals in our tests, it missed measured formation enthalpies by 0.08 eV per atom and volumes by 1.9% on average. Its competing phases and elements may have used any of our builds. Put on one zero, their energies agreed within 0.13 meV per atom in nine of ten, but about one magnetic run in fifty ended in another state."}, "notes": ["A learned potential took the relaxation's first steps, and DFT finished it. No distortion of lower symmetry was looked for, except any that an order of spins or orbitals brings, so the crystal may be unstable against one.", "The values with spin–orbit coupling rest on a further run, with no atom moved. All the others leave it out.", "The hull is built from a list of measured and predicted phases of these elements, in the same method. Most of those were relaxed by a learned potential and then loosely by DFT, which in a few left the potential's cell as it was.", "In our tests the cohesive energies of 22 transition metals missed by 0.4 eV per atom on average, and a compound carries its elements' errors in proportion.", "A label such as Br1 counts that element's sites, in the structure's order.", "The formation energy is relative to fcc Ir and solid Br₂.", "In our tests on compounds of Rh, Ir, Pd, Pt or Au with oxygen or a halogen, the gap in r²SCAN+rVV10 was typically 30 to 50% narrower than HSE06's, which may itself be too wide."], "values": {"formation_energy_eV_per_atom": -0.386, "energy_above_hull_meV_per_atom": 0, "cohesive_energy_eV_per_atom": 3.4, "band_gap_eV": 1.74, "gap_is_direct": false, "least_direct_gap_eV": 1.83, "density_g_per_cm3": 6.85, "volume_Å3_per_atom": 26.17, "magnetic_order": "none", "formation_energy_with_spin_orbit_eV_per_atom": -0.383, "band_gap_with_spin_orbit_eV": 1.69, "least_direct_gap_with_spin_orbit_eV": 1.75, "dimensions_of_bonding": 2, "is_polar": false, "nearest_neighbours_Å": {"Ir–Br": 2.49}, "neighbours": {"Ir": "6 Br at 2.49 Å [IrBr₆ octahedron, angles 85 to 92°]", "Br1": "2 Ir at 2.49 Å (95° apart)", "Br2": "2 Ir at 2.49 Å (95° apart)"}, "shortest_distances_of_other_pairs_Å": {"Ir–Ir": 3.67}, "lowest_mixture_of_other_formulas": [{"formula": "IrBr4", "space_group": "Pbam", "share_of_atoms": 0.938, "formation_energy_eV_per_atom": -0.264, "structure_is_from": "OQMD"}, {"formula": "Ir", "share_of_atoms": 0.062}], "energy_above_that_mixture_meV_per_atom": -138}, "measured": ["Measured: cohesive energy 3.06 eV per atom (heats of formation).", "Measured: density 6.82 g/cm³ (monoclinic, 298 K).", "Measured: formation enthalpy -0.359 eV/atom (298 K).", "Measured: formation enthalpy -177.8 kJ/mol (298.15 K).", "Measured: volume 25.96 Å³/atom (diffraction)."], "structure": {"cell": {"a": 6.35, "b": 11.003, "c": 6.318, "beta": 108.43}, "sites": [["Ir", "4g", 0, 0.1666, 0], ["Br", "4i", 0.2229, 0, 0.2334], ["Br", "8j", 0.2473, 0.3252, 0.2315]], "relaxed_in": "r²SCAN+rVV10", "before_relaxation": {"source": "a calculated one from the Materials Project", "space_group": "C2/m", "cell": {"a": 6.409, "b": 11.098, "c": 6.518, "beta": 108.26}, "sites": [["Ir", "4g", 0, 0.1666, 0], ["Br", "4i", 0.2199, 0, 0.2253], ["Br", "8j", 0.2478, 0.3239, 0.2249]]}}, "notes_on_the_results": {"notes": ["Through its 6 Br, Ir shares edges with 3 Ir.", "The strongest bonds, judged by their lengths, form layers, and the shortest contact between those is Br–Br at 3.76 Å.", "Another structure of this formula, one built by analogy in space group Fddd, lies 2 meV per atom below the crystal, which counts as a tie, and has nearly the same volume.", "The relaxed crystal is itself among the listed phases, one from the Materials Project, and the Materials Project or the COD lists a sample in its space group.", "No moments survive from a start with parallel spins.", "The band gap is indirect, from the zone-boundary point k = (0, 1, 0) to a point near k = (0.16, 1, 0.35). The least direct gap lies at the zone-boundary point k = (0, 1, 0). Here k is in the reciprocal axes of the conventional cell."]}, "run_times": {"relaxation_and_ground_state": ["r²SCAN+rVV10 single point, 2 runs (8 atoms): 5 s (30 k-points) and 9 s (36 k-points, spin-polarised) on 4 vCPUs (AMD EPYC).", "r²SCAN+rVV10 relaxation (8 atoms, 36 k-points, 7 steps): 13 s on 4 vCPUs (AMD EPYC).", "r²SCAN+rVV10 relaxation (8 atoms, 192 k-points, 4 steps): 13 s on 16 vCPUs (Intel Xeon).", "r²SCAN+rVV10 single point with band energies (8 atoms, 45 k-points, bands at 119 k-points): 9 s on 16 vCPUs (AMD EPYC).", "r²SCAN+rVV10 single point with band energies, 2 runs (8 atoms, 45 k-points): 8 s (bands at 17 k-points) and 12 s (bands at 33 k-points) on 4 vCPUs (AMD EPYC).", "r²SCAN+rVV10+SOC single point with band energies (8 atoms, 30 k-points, bands at 12 k-points): 5 s on 16 vCPUs (AMD EPYC).", "Together these used 10 vCPU-minutes."]}}